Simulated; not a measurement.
{"material": "monolayer InSe on Fe(100)", "family": "contacts to monolayer semiconductors", "design": {"channel": "InSe", "contact": "Fe", "face": "(100)"}, "method": "r²SCAN+rVV10 with PAW at 420 eV and 0.1 eV of Gaussian smearing relaxes one sheet on a slab at least 6.5 Å thick, from a structure that the learned potential PET-MAD has chosen and relaxed. A metal's values are the mean of two thicknesses. The free sheet's band edges are HSE06's, with spin–orbit shifts from r²SCAN in VASP.", "check_against_measurements": {"summary": "Against published spectra of 18 monolayers on clean conductors (such as those of Bruix et al.), hole barriers were 0.20 eV off (root mean square, and 0.64 at worst), and the change from one channel to another 0.13 eV off, while three monolayer transistors' electron barriers (Xing et al. and Liu et al.) were 0.16 to 0.63 eV under the calculated ones. The change from one contact to another is much less sure: in those spectra it was 0.23 eV off, no better than predicting no change (0.20), and in devices, mostly of thicker flakes that were calculated as one sheet, it was 0.34 eV off against 0.42, a gain that rests on one laboratory's series, with only 5 of 14 large calculated changes measured at half their size or more. One more measured contact gave no result, as its relaxation didn't settle. A later comparison, with one spectrum each of MoSSe, WSSe, PtTe₂, phosphorene, arsenene and PbI₂ (such as that of Sakano et al.), was worse: their hole barriers were 0.38 eV off (0.73 for phosphorene), and a change of channel 0.41 eV, against 0.73 for predicting none. Beyond those, only the dichalcogenides of Mo and W, PtSe₂, InSe and GaSe were compared. The other properties, the metallic compounds and most of the other contacts weren't.", "properties": {"electron barrier": {"bar": "missed, with an error of 0.23 eV in a change of contact in spectra, against 0.20 for predicting no change, though it met the bar in devices and, over all the spectra, for a change of channel", "least_change_taken_as_resolved": "0.45 eV"}, "hole barrier": {"bar": "missed, with an error of 0.23 eV in a change of contact in spectra, against 0.20 for predicting no change, though it met the bar in devices and, over all the spectra, for a change of channel", "least_change_taken_as_resolved": "0.45 eV"}}, "failed": {"a barrier's change between two contacts, against spectra": "an error in a change of 0.23 eV, against a bar of 0.40 and 0.20 for predicting no change, though it beat that against devices"}}, "no_result": "The atoms were still rearranging after 58 steps of relaxation.", "run_times": ["starting structure from the learned potential PET-MAD, 2 runs (42 to 47 atoms): 41 to 89 s each on 16 vCPUs (AMD EPYC, Intel Xeon).", "r²SCAN+rVV10 relaxation in our DFT code, 4 runs (42 to 47 atoms): 2,389 to 3,209 s each on 16 vCPUs (AMD EPYC).", "r²SCAN+rVV10 single points on the whole and its two parts in our DFT code (47 atoms): 485 s on 16 vCPUs (AMD EPYC).", "r²SCAN+rVV10 single point in our DFT code (47 atoms): 609 s on 60 vCPUs (AMD EPYC)."]}